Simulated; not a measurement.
{"material": "Pm-3m TbHg(100) on Fm-3m VN(100)", "family": "joints between two conductors", "design": {"substrate": "VN", "film": "TbHg", "fit": 1}, "method": "One abrupt interface between two stoichiometric slabs in vacuum, at 0 K, with the film strained to the substrate. Each crystal was relaxed beforehand in r²SCAN+rVV10 in VASP. The learned potential PET-MAD ranked its faces and endings, and with D3 chose the arrangement, and but for a ferromagnet set the film's thinning and inner displacements and each slab's far face, which DFT holds as they are. r²SCAN+rVV10 in our DFT code (PAW, 480 eV, dipole correction) relaxed up to 6 Å on each side of the interface, and the same atoms of each slab alone, for up to three pairs of endings. The values are those of the pair with the highest work of separation less what its two cuts cost in the potential.", "check_against_measurements": {"summary": "The works were compared with published values for 30 pairs. The 6 pairs of solid elements, whose values rest on estimated surface energies, were 0.27 J/m² off (root mean square), but the 24 of a metal on a carbide, nitride or boride, mostly measured as liquid drops and then raised by 28% (the median by which the solid metals' calculated surface energies exceed their liquids' measured surface tensions), were 1.3 J/m² too high on average, and their differences hardly beat predicting none (1.15 against 1.26 J/m²). The work functions of 41 faces, nearly all of elements, were 0.31 eV off, and 0.11 eV too low on average. Works between other compounds, and the distance, are unchecked. About a fifth of the library was added after this comparison: most of its magnets, ordered alloys and semimetals, every crystal of over 24 atoms, and those with Pr, Nd or a noble gas.", "properties": {"work of separation": {"bar": "missed, with an error in a change of 1.18 J/m², against a bar of 0.45 and 1.44 for predicting no change", "least_change_taken_as_resolved": "1.45 J/m²"}, "contact potential": {"bar": "missed, with an error in a change of 0.41 eV, against a bar of 0.30 and 0.82 for predicting no change", "least_change_taken_as_resolved": "0.45 eV"}}}, "known_limit": "Where our DFT code holds a lanthanide's 4f shell in the core, it uses pslibrary's PAW files with an added f projector. That projector was set by agreement with VASP, so a repeat in VASP isn't wholly independent.", "warnings": ["The 4f electrons of Tb are held in the core, as for a trivalent atom.", "Nothing tests whether the two crystals would react, or whether this interface could be grown. Other faces, endings or oxygen contents can give very different values."], "substrate": {"formula": "VN", "space_group": "Fm-3m", "lattice_lengths_A": [4.099, 4.099, 4.099], "face": "(100)", "cells_in_the_ending": 1, "outer_planes_before_relaxing": "VN, VN at 2.0 Å", "bare_work_function_eV": 3.68}, "film": {"formula": "TbHg", "space_group": "Pm-3m", "lattice_lengths_A": [3.695, 3.695, 3.695], "face": "(100)", "cells_in_the_ending": 1, "outer_planes_before_relaxing": "Tb, Hg at 1.8 Å", "bare_work_function_eV": 3.41}, "fit": "5 cells of TbHg(100) on 8 of VN(100), with [02-1] along [001], in 67.2 Å² and 136 atoms; the film is strained by −0.8% and −0.8% in the plane and +1.0% along its normal", "values": {"work_of_separation_J_per_m2": 2.64, "shortest_distance_across_A": 2.28, "contact_potential_eV": -0.26}, "standard_errors": {}, "definitions": {"work_of_separation_J_per_m2": "The energy to part the interface into two relaxed slabs, with the film still strained.", "shortest_distance_across_A": "The shortest distance between an atom of the substrate and one of the film.", "contact_potential_eV": "The film's work function less the substrate's, on the bare faces that join."}, "search": ["the learned potential PET-MAD, with D3's dispersion, relaxed 32 placings of 2 pairs of endings, and has a work of separation of 2.56 J/m² for this one", "VN ends, before relaxing and in one cell of its face, in VN, VN at 2.0 Å", "TbHg ends, before relaxing and in one cell of its face, in Tb, Hg at 1.8 Å", "the potential has no spin, and was given Y in place of Tb"], "other_endings": [], "bonding": "shortest distance across 2.28 Å (Tb–N, the film's atom first); contacts within 1.17 times their covalent radii and 0.7 Å of both atoms' shortest: Tb–N 11.9 per nm² at 2.28–2.75 Å, Tb–V 6.0 per nm² at 2.84–2.92 Å", "structure": {"cell_A": [[5.797, 5.797, 0.0], [-5.797, 5.797, 0.0], [0.0, 0.0, 40.32]], "symbols": "V N V N V N V N V N V N V N V N V N V N V N V N V N V N V N V N V N V N V N V N V N V N V N V N V N V N V N V N V N V N V N V N V N V N V N V N V N V N V N V N V N V N V N V N V N V N V N V N Hg Tb Hg Tb Hg Tb Hg Tb Hg Tb Hg Tb Hg Tb Hg Tb Hg Tb Hg Tb Hg Tb Hg Tb Hg Tb Hg Tb Hg Tb Hg Tb Hg Tb Hg Tb Hg Tb Hg Tb", "substrate_atoms": 96, "positions_from_the_learned_potential_A": [[-1.45, 4.35, 7.65], [-2.89, 5.8, 7.41], [2.9, 8.69, 9.46], [-1.45, 4.35, 9.57], [-1.45, 4.35, 11.6], [-2.9, 2.9, 11.6], [-2.88, 3.07, 13.53], [-1.34, 4.34, 13.66], [-1.41, 4.44, 15.82], [-2.86, 2.96, 15.7], [2.84, 8.68, 17.66], [-1.39, 4.33, 17.81], [-1.45, 7.25, 7.65], [-2.89, 8.7, 7.41], [-2.9, 5.79, 9.46], [-1.45, 7.24, 9.57], [-1.45, 7.25, 11.6], [-2.9, 5.8, 11.6], [-2.87, 5.62, 13.54], [-1.42, 7.16, 13.66], [-1.43, 7.18, 15.76], [-2.91, 5.76, 15.67], [-2.67, 5.97, 17.63], [-1.35, 7.36, 17.98], [1.45, 1.45, 7.65], [0.0, 2.9, 7.41], [0.0, 11.59, 9.46], [-4.34, 7.24, 9.57], [1.45, 1.45, 11.6], [0.0, 0.0, 11.6], [0.01, 0.2, 13.53], [-4.25, 7.24, 13.66], [-4.29, 7.26, 15.77], [0.03, 0.05, 15.61], [-0.0, 0.02, 17.57], [-4.2, 7.2, 18.03], [1.45, 4.35, 7.65], [0.0, 5.8, 7.41], [0.0, 2.9, 9.46], [1.45, 4.35, 9.57], [1.45, 4.35, 11.6], [0.0, 2.9, 11.6], [0.02, 2.74, 13.54], [1.48, 4.27, 13.66], [1.41, 4.3, 15.77], [-0.03, 2.88, 15.66], [0.2, 2.68, 17.61], [1.42, 4.21, 17.99], [1.45, 7.25, 7.65], [0.0, 8.7, 7.41], [0.0, 5.79, 9.46], [1.45, 7.24, 9.57], [1.45, 7.25, 11.6], [0.0, 5.8, 11.6], [0.2, 5.81, 13.53], [1.46, 7.35, 13.67], [1.55, 7.29, 15.84], [0.06, 5.82, 15.61], [0.04, 5.77, 17.57], [1.43, 7.24, 17.87], [-4.35, 4.35, 7.65], [-5.79, 5.8, 7.41], [0.0, 8.69, 9.46], [-4.34, 4.35, 9.57], [1.45, 10.15, 11.6], [-0.0, 8.7, 11.6], [-0.13, 8.71, 13.54], [1.38, 10.16, 13.66], [1.38, 10.1, 15.83], [-0.0, 8.68, 15.65], [-0.17, 8.92, 17.61], [-4.34, 4.4, 17.84], [4.35, 4.35, 7.65], [2.9, 5.8, 7.41], [-2.9, 8.69, 9.46], [-1.45, 10.14, 9.57], [-1.45, 10.15, 11.6], [2.9, 2.9, 11.6], [-2.69, 8.69, 13.52], [4.36, 4.44, 13.66], [4.4, 4.43, 15.75], [-2.84, 8.71, 15.55], [-2.84, 8.71, 17.41], [4.25, 4.44, 17.96], [-1.45, 1.45, 7.65], [-2.89, 2.9, 7.41], [2.9, 5.79, 9.46], [-1.45, 1.45, 9.57], [-1.45, 1.45, 11.6], [2.9, 5.8, 11.6], [2.74, 5.82, 13.54], [4.27, 7.26, 13.67], [4.32, 7.26, 15.84], [2.88, 5.8, 15.64], [2.69, 5.62, 17.59], [4.34, 7.23, 17.86], [0.42, 1.7, 32.91], [-0.74, 4.02, 31.24], [0.42, 1.71, 29.35], [-0.74, 4.03, 27.48], [0.42, 1.71, 25.62], [-0.75, 4.05, 23.76], [0.45, 1.76, 21.92], [-0.85, 4.19, 20.02], [-1.9, 6.34, 32.91], [2.74, 2.86, 31.24], [-1.9, 6.35, 29.35], [2.74, 2.87, 27.48], [-1.9, 6.35, 25.62], [2.74, 2.86, 23.8], [-1.97, 6.41, 21.86], [2.6, 2.85, 20.03], [-0.74, 9.82, 32.91], [3.9, 6.34, 31.24], [-0.74, 9.83, 29.35], [3.9, 6.35, 27.48], [-0.74, 9.82, 25.62], [3.91, 6.34, 23.77], [-0.81, 9.73, 21.83], [4.13, 6.44, 20.02], [2.74, 8.66, 32.91], [-4.22, 5.18, 31.24], [2.74, 8.67, 29.35], [-4.22, 5.19, 27.48], [2.74, 8.67, 25.62], [-4.23, 5.16, 23.76], [2.75, 8.62, 21.79], [-4.31, 5.07, 20.04], [1.58, 5.18, 32.91], [0.42, 7.5, 31.24], [1.58, 5.19, 29.35], [0.42, 7.51, 27.48], [1.58, 5.19, 25.62], [0.43, 7.49, 23.77], [1.66, 5.17, 21.87], [0.5, 7.35, 20.03]], "relaxed_positions_A": [[-1.45, 4.35, 7.65], [-2.89, 5.8, 7.41], [2.9, 8.69, 9.46], [-1.45, 4.35, 9.57], [-1.45, 4.35, 11.6], [-2.9, 2.9, 11.6], [-2.81, 2.92, 13.56], [-1.41, 4.4, 13.68], [-1.48, 4.38, 15.8], [-2.89, 2.92, 15.7], [2.81, 8.6, 17.64], [-1.45, 4.32, 17.91], [-1.45, 7.25, 7.65], [-2.89, 8.7, 7.41], [-2.9, 5.79, 9.46], [-1.45, 7.24, 9.57], [-1.45, 7.25, 11.6], [-2.9, 5.8, 11.6], [-2.88, 5.77, 13.55], [-1.42, 7.17, 13.67], [-1.47, 7.22, 15.77], [-2.91, 5.77, 15.71], [-2.78, 5.91, 17.65], [-1.34, 7.26, 17.91], [1.45, 1.45, 7.65], [0.0, 2.9, 7.41], [0.0, 11.59, 9.46], [-4.34, 7.24, 9.57], [1.45, 1.45, 11.6], [0.0, 0.0, 11.6], [0.04, -0.02, 13.56], [-4.34, 7.25, 13.65], [-4.32, 7.21, 15.75], [0.02, 0.02, 15.66], [-0.01, -0.03, 17.58], [-4.28, 7.28, 17.85], [1.45, 4.35, 7.65], [0.0, 5.8, 7.41], [0.0, 2.9, 9.46], [1.45, 4.35, 9.57], [1.45, 4.35, 11.6], [0.0, 2.9, 11.6], [-0.13, 2.9, 13.57], [1.45, 4.24, 13.67], [1.43, 4.25, 15.74], [-0.02, 2.87, 15.66], [0.0, 2.92, 17.58], [1.49, 4.17, 17.95], [1.45, 7.25, 7.65], [0.0, 8.7, 7.41], [0.0, 5.79, 9.46], [1.45, 7.24, 9.57], [1.45, 7.25, 11.6], [0.0, 5.8, 11.6], [0.22, 5.8, 13.56], [1.45, 7.36, 13.67], [1.48, 7.26, 15.77], [0.0, 5.79, 15.64], [0.14, 5.63, 17.55], [1.36, 7.23, 17.91], [-4.35, 4.35, 7.65], [-5.79, 5.8, 7.41], [0.0, 8.69, 9.46], [-4.34, 4.35, 9.57], [1.45, 10.15, 11.6], [0.0, 8.7, 11.6], [-0.13, 8.71, 13.57], [1.45, 10.13, 13.66], [1.47, 10.12, 15.8], [-0.0, 8.7, 15.65], [-0.14, 8.85, 17.55], [-4.34, 4.38, 17.9], [4.35, 4.35, 7.65], [2.9, 5.8, 7.41], [-2.9, 8.69, 9.46], [-1.45, 10.14, 9.57], [-1.45, 10.15, 11.6], [2.9, 2.9, 11.6], [-2.76, 8.68, 13.55], [4.32, 4.42, 13.66], [4.37, 4.44, 15.73], [-2.88, 8.7, 15.63], [-2.69, 8.79, 17.51], [4.31, 4.5, 17.94], [-1.45, 1.45, 7.65], [-2.89, 2.9, 7.41], [2.9, 5.79, 9.46], [-1.45, 1.45, 9.57], [-1.45, 1.45, 11.6], [2.9, 5.8, 11.6], [2.68, 5.8, 13.55], [4.31, 7.19, 13.66], [4.33, 7.26, 15.75], [2.88, 5.78, 15.62], [2.69, 5.68, 17.52], [4.29, 7.19, 17.84], [0.02, 1.45, 32.89], [-1.14, 3.77, 31.21], [0.02, 1.46, 29.32], [-1.14, 3.78, 27.45], [0.02, 1.46, 25.59], [-1.13, 3.84, 23.74], [0.03, 1.45, 22.16], [-1.24, 4.07, 20.17], [-2.3, 6.09, 32.89], [2.34, 2.61, 31.21], [-2.3, 6.1, 29.32], [2.34, 2.62, 27.45], [-2.3, 6.1, 25.59], [2.34, 2.66, 23.82], [-2.38, 6.32, 21.89], [1.82, 2.43, 19.98], [-1.14, 9.57, 32.89], [3.5, 6.09, 31.21], [-1.14, 9.58, 29.32], [3.5, 6.1, 27.45], [-1.14, 9.57, 25.59], [3.5, 6.05, 23.81], [-1.33, 9.48, 21.79], [4.0, 6.32, 19.98], [2.34, 8.41, 32.89], [-4.62, 4.93, 31.21], [2.34, 8.42, 29.32], [-4.62, 4.94, 27.45], [2.34, 8.41, 25.59], [-4.62, 4.87, 23.74], [2.4, 8.23, 21.92], [-4.54, 4.66, 20.16], [1.18, 4.93, 32.89], [0.02, 7.25, 31.21], [1.18, 4.94, 29.32], [0.02, 7.26, 27.45], [1.18, 4.94, 25.59], [0.01, 7.26, 23.73], [1.36, 5.02, 21.81], [0.06, 7.24, 19.97]], "largest_force_eV_per_A": 0.095}, "run_times": ["structure search with the learned potential PET-MAD and D3 (136 atoms): 230 s on 16 vCPUs (AMD EPYC).", "r²SCAN+rVV10 relaxation of a slab in our DFT code, 5 runs (96 to 136 atoms): 106 to 1,005 s each on 16 vCPUs (AMD EPYC).", "r²SCAN+rVV10 single point of a slab in our DFT code, 2 runs (96 to 136 atoms): 79 to 381 s each on 16 vCPUs (AMD EPYC).", "r²SCAN+rVV10 relaxation of a slab in our DFT code (40 atoms): 206 s on 16 vCPUs (AMD EPYC).", "r²SCAN+rVV10 single point of a slab in our DFT code (40 atoms): 152 s on 16 vCPUs (AMD EPYC)."]}